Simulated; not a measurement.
{"formula": "Fr2NiCl5", "space_group": "P4/mmm", "property": "magnetic ground state among collinear orders", "method": {"name": "r²SCAN+U+rVV10 (U = 2.4 eV on Ni)", "program": "dft", "known_error": "On oxides and halides with a U in our tests, it told rightly whether a magnet has a net moment or is an antiferromagnet in 158 of 184, missed measured ordered moments by 0.3 μB on average, and gave an order to 10 of 11 that really have none."}, "notes": ["The moments are spins alone, and a site's is that within a sphere whose radius is about 0.4 of its atom's shortest bond.", "A label such as Cl2 counts that element's sites, in the structure's order.", "The values with spin–orbit coupling rest on a further run, with no atom moved and the spins started along c. All the others leave it out.", "Nearly all the compounds of Fr from which the hull is built are copies of like elements' compounds, so a missing competing phase is likelier than usual.", "In our tests on five chlorides and bromides, the gap in r²SCAN with a U was up to 1.5 eV too narrow."], "caution": "Some of these results are doubtful; see the notes after them.", "values": {"magnetic_order": "antiferromagnetic", "kind_of_order_is_decided_in_this_method": true, "net_moment_μB_per_formula_unit": 0.0, "site_moments_μB": {"Ni": [1.11, -1.11], "Cl2": [0.06, -0.06]}, "with_spin_orbit": {"sizes_of_spin_moments_μB": {"Ni": 1.11}}, "without_it_on_the_same_k_points": {"sizes_of_spin_moments_μB": {"Ni": 1.11}}, "list_of_orders": [{"order": "the ground state's order (spins opposed in all of the Ni–Ni pairs at 5.17 Å and all at 7.13 Å)", "energy_meV_per_magnetic_atom": -74}, {"order": "spins opposed in all of the Ni–Ni pairs at 5.17 Å and half at 7.13 Å", "energy_meV_per_magnetic_atom": -74}, {"order": "spins opposed in all of the Ni–Ni pairs at 5.17 Å and none at 7.13 Å", "energy_meV_per_magnetic_atom": -73}, {"order": "spins opposed in none of the Ni–Ni pairs at 5.17 Å and all at 7.13 Å", "energy_meV_per_magnetic_atom": -0.9}, {"order": "parallel spins", "energy_meV_per_magnetic_atom": 0}]}, "structure": {"cell": {"a": 7.155, "c": 5.113}, "sites": [["Fr", "2e", 0, 0.5, 0.5], ["Ni", "1a", 0, 0, 0], ["Cl", "1b", 0, 0, 0.5], ["Cl", "4j", 0.2222, 0.2222, 0]], "relaxed_in": "r²SCAN+U+rVV10 (U = 2.4 eV on Ni)", "starting_structure": "a guess, made by putting other elements into another crystal's structure, with its cell estimated from like compounds, by learned potentials and a fit to DFT's volumes"}, "ground_state": {"method": "r²SCAN+U+rVV10", "program": "dft", "energy_above_hull_meV_per_atom": 85}, "notes_on_the_results": {"notes": ["By their coarse meshes of k-points, the list's energies can be several meV off.", "Spins are opposed in all of the Ni–Ni pairs at 5.11 Å and in all at 7.15 Å. The spins form alternating (111) layers, 3.6 Å apart. The pairs that Cl bridges at over 140° are Ni–Cl–Ni at 5.11 Å (180°), all opposed.", "This is the lowest state found from seven collinear starts. The list's distances and energies, per Ni, are from rougher runs with fewer k-points, on the structure relaxed from parallel spins. With the two compared states relaxed and with the full k-points, this state lies 77 meV per Ni below parallel spins. The list leaves out further states, from −0.7 up.", "The electrons with a U may settle in several states, and this is the lowest that a search found in this cell."]}}